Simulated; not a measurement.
{"formula": "Ho4RuBr5", "space_group": "P4_2/nnm", "property": "refractive index and optical absorption", "method": {"name": "r²SCAN+rVV10 by independent particles, moved to HSE06's gap, without excitons, local fields, phonons or spin–orbit coupling", "program": "our DFT code", "known_error": "We have no test with 4f electrons held in the core, and in our tests on 54 other crystals with direct gaps over 1.2 eV, it missed the refractive index measured below the gap by 3% on average."}, "notes": ["The 4f electrons of Ho are held in the core, so every transition from or to them is missing, and the real crystal can absorb light below these onsets.", "The onsets share the error of HSE06's gap. In our tests on 13 compounds of Ru, Rh or Os without moments, to which it gave under 2.3 eV, HSE06's gap was always wider than the measured one, by 0.35 eV on average.", "The remaining notes are on the crystal's structure and ground state.", "Ho is calculated as trivalent, with its 4f electrons held in the core, so their moment and levels are left out. Its PAW file is pslibrary's, regenerated with an added f projector that was set by agreement with VASP."], "caution": "The crystal's structure or ground state is in some doubt; see the notes after the results.", "structure": {"origin_choice": 2, "cell": {"a": 11.569, "c": 16.836}, "sites": [["Ho", "8m", 0.1176, 0.8824, 0.3435], ["Ho", "8m", 0.1366, 0.8634, 0.0216], ["Ho", "16n", 0.0805, 0.1331, 0.8267], ["Ru", "8m", 0.1471, 0.8529, 0.1797], ["Br", "8k", 0.1198, 0.1198, 0], ["Br", "8m", 0.1126, 0.8874, 0.838], ["Br", "8m", 0.122, 0.878, 0.5215], ["Br", "16n", 0.124, 0.1509, 0.3396]], "relaxed_in": "r²SCAN+rVV10", "starting_structure": "a calculated one from the Materials Project"}, "values": {"refractive_index_at_long_wavelengths": 2.96, "electronic_permittivity": 8.74, "refractive_index_at_589_nm": 2.66, "refractive_index_at_589_nm_by_polarisation": {"across c": 2.7, "along c": 2.62}, "birefringence_at_long_wavelengths": 0.09, "birefringence_at_589_nm": 0.083, "abbe_number": null, "onset_of_direct_absorption_at_1_per_μm_eV": 0.96, "onset_above_band_gap_eV": 0.21, "onset_of_direct_absorption_at_10_per_μm_eV": 1.5, "direct_absorption_at_589_nm_per_μm": 27, "efficiency_of_an_ideal_solar_cell_0.5_μm_thick_by_direct_absorption_percent": 22.0}, "ground_state": {"method": "r²SCAN+rVV10", "program": "our DFT code", "energy_above_hull_meV_per_atom": 0, "magnetic_order_without_4f_moments": "none"}, "notes_on_the_results": {"notes": ["Every transition is moved up by 0.38 eV, which makes the least direct gap 0.87 eV, as in HSE06. The band gap in HSE06 is 0.75 eV, and without phonons nothing is absorbed between the two.", "The transition across r²SCAN+rVV10's least direct gap, at Γ, is forbidden or nearly so: its Kane energy 2|p|²/m is under 0.01 eV. The first transition at that point whose mean Kane energy is 1 eV or more lies 1.21 eV higher.", "The polarisations' onsets lie close together: their spread, from where one reaches 1 per μm to where all do, is 0.01 eV.", "Up to 8 eV, the mean ε₂, smoothed by 0.1 eV, has peaks of 3.5 at 1.2 eV, 6.4 at 2.0 eV, 6.2 at 2.8 eV and 6.6 at 4.5 eV.", "Light of 589 nm lies above the direct gap, so the index there is the real part of a complex one, which we haven't tested and which can change fast with the wavelength. The mean index doesn't rise from 656 nm to 486, where it is 3.11 and 2.95, so it has no Abbe number.", "Sunlight (AM1.5G) offers 57.4 mA/cm² above the band gap of 0.75 eV, of which a film 500 nm thick on a mirror, with no reflection at its front, absorbs 50.7 by direct transitions. With only the radiative loss of a perfect absorber with that gap, a film's efficiency would be 22.0%.", "The remaining notes are on the crystal's structure and ground state.", "In r²SCAN+rVV10, a gap as narrow as this crystal's is often half the real one, or less."]}, "run_times": {"this_property": ["Our DFT code, HSE06 single point with band energies (80 atoms, 2 k-points, bands at 1 k-point): 29 min on 32 vCPUs (Intel Xeon).", "Our DFT code, HSE06 single point (80 atoms, 2 k-points): 21 min on 32 vCPUs (Intel Xeon).", "Our DFT code, r²SCAN+rVV10 single point with independent-particle optics (80 atoms, 3×3×3 k-mesh, 976 bands, k·p interpolation between the k-points): 5.2 min on 16 vCPUs (Intel Xeon).", "Our DFT code, r²SCAN+rVV10 single point with independent-particle optics (80 atoms, 3×3×3 k-mesh, 1 k-point for the optics, 300 empty bands): 5.5 min on 16 vCPUs (Intel Xeon).", "Together these used 30 vCPU-hours."]}}